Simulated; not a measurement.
{"property": "formation energy and charge levels of a defect in a 2D semiconductor or insulator", "host": "monolayer MoSe₂ (2H)", "formula": "MoSe2", "defect": "the atoms of CF on a site of Se", "symbol": "CF_Se", "series": ["Groups on a site of Se, in monolayer MoSe₂, with what is put in changing", "Monolayers with CF on the site of an anion, with the host changing"], "method": "Plane-wave PAW DFT in our DFT code, on a free-standing monolayer that repeats only in its plane, with no symmetry and no vibrations. r²SCAN+rVV10 made 69 rough relaxations in a cell of 48 sites at one k-point, from different sites, remade bonds, random moves and net spins, and from the lowest neutral shapes among 120 relaxations in a learned potential. The search had no starts from the learned potential PET-MAD. In 3,051 other cases its starts gave a neutral form over 0.1 eV (4% of a typical gap) below the other first starts' in 1.0%, and such a form of another defect in 2.4%. That test covered only neutral states. r²SCAN+rVV10 relaxed the lowest few at each charge in the main cell of 108 sites at Γ, and HSE06, which has no dispersion here, relaxed the lowest few of those, and each charge's shape at the next. r²SCAN+rVV10 also tried HSE06's lowest. rev-vdW-DF2 relaxed only r²SCAN+rVV10's lowest, or failing that HSE06's. Each of these three functionals has its own lattice, which is held. Forces were brought under 0.025 eV/Å. The charges from −2 to +2 were tried. The screened hybrid is a single point on HSE06's structure. It is r²SCAN with a share of exact exchange that follows the sheet's calculated screening, from 6% at short range to 100% at long range. Spin–orbit coupling is only in the values that name it, which are single points with any moment along the normal. Each listed charge's lowest state in the main cell was tested by our DFT code's search for lower electronic states. A charged cell is corrected to a lone defect by our own form of the dielectric-slab correction (after Komsa and others, Phys. Rev. X 4, 031044), with r²SCAN+rVV10's static polarisabilities and the far atoms' potentials.", "lab_check_and_known_error": "This kind missed its lab check for levels, sites and ionisation energies, and passed it for the type of doping. The levels were measured by tunnelling in Mo and W dichalcogenides on substrates, while these sheets are free, and are themselves uncertain by 0.1 to 0.35 eV. With spin–orbit shifts added, HSE06's one-electron levels missed 21 measured depths by 0.30 eV on average (14% of the gap, against a mark of 10%), mostly by being shallower, and ordered 87% of clearly different pairs rightly. Its charge transition levels missed 12 by 0.29 eV (15%), the screened hybrid's by 0.27 (14%), and both ordered only 55% rightly. HSE06 had the measured type of doping in 24 of 26 cases, and the site, shape or spin in 10 of 14, some of them measured on thicker crystals, and two hosts' ionisation energies missed by 3% on average. Before doubtful measurements were set aside those were 25 of 29, 10 of 15 and, for three hosts, 6%. No formation energy was checked against a measurement. In r²SCAN+rVV10, and mostly in Mo and W dichalcogenides, a cell about twice as large moved formation energies and levels by 0.02 eV on average (under 1% of the mean energy or gap), though a shallow carrier's can move by 0.2. In that functional VASP repeated 49 formation energies to 0.02 eV on average (0.7% of their mean size), and 99 levels to under 0.01 eV (0.3% of the gap). In 59 cases from across this kind, a search with three times the starts found an HSE06 state that was over 0.1 eV lower (4% of a typical gap) at 10 of 195 charges, by up to 0.85 eV, though at none in a Mo or W dichalcogenide.", "definitions": "A defect counts as named while its guests stay near their sites and no other atom leaves its own by most of a bond. Other defects of the same atoms, such as swaps, weren't searched in full. Charge transition levels are thermodynamic, between the lowest shapes and spins found at each charge, and include the weakly screened energy of charging a sheet in vacuum. Of the band gaps, only the screened hybrid's and G₀W₀'s have that energy too, so a level just beyond another method's edge (a negative depth) can be inside a free sheet's gap. The screened hybrid's depths can be a few tenths of an eV too large, as its gap is mostly wider than G₀W₀'s and lacks spin–orbit coupling. A substrate or a dielectric would narrow the gap, and make donors and acceptors shallower. A carrier spreads over the cell if its mean weight on the outer half of the atoms is over 60% of that on all. A charge that is only such a carrier isn't counted, and a method that doesn't hold a charge has no value for its levels. A defect that is positive at mid-gap acts as a donor, and one that is negative as an acceptor, while a neutral one may still be a deep trap. There two charges are given where a level lies within 0.1 eV, and a neutral defect's spread carrier counts as given up. The screening length is 2π times the in-plane polarisability. One-electron levels are Kohn–Sham eigenvalues above that method's valence band, aligned by the far atoms with no charge correction. They're among the ten bands on either side of the last filled one, less those that spread over the cell. Without spin or spin–orbit coupling each holds two electrons. HSE06's solid reservoirs have r²SCAN+rVV10's cells, which are scaled to its own minimum unless they hold layers, chains or molecules. In a limit that is rich in one of the host's elements, the monolayer sets the other's, and no further compound is considered. A method in which the monolayer is unstable against its elements has no such limits. Heights count from the bent sheet, and nearest atoms are in Å from the defect's middle, with z along the normal. Moments are Hirshfeld's. A small v is a vacancy.", "notes": ["In r²SCAN+rVV10 the level to the charge +2 lies well inside the valence band, and isn't listed.", "At the charge -2, r²SCAN+rVV10 didn't hold a further electron at the defect.", "In the screened hybrid the charge +1 is stable over less than 0.15 eV, which is within the method's error."], "host_values": {"lattice_constants_Å": {"HSE06": [3.281], "r²SCAN+rVV10": [3.304], "rev-vdW-DF2": [3.304]}, "bonds_in_HSE06_Å": {"Mo–Se": [2.51]}, "band_gap_eV": {"HSE06": 1.98, "screened hybrid": 2.44, "r²SCAN+rVV10": 1.57, "rev-vdW-DF2": 1.49, "r²SCAN+rVV10 with spin–orbit coupling": 1.46, "G₀W₀ from r²SCAN, on HSE06's structure": 2.18}, "valence_band_from_the_vacuum_eV": {"HSE06": -5.72, "screened hybrid": -5.99, "r²SCAN+rVV10": -5.58, "rev-vdW-DF2": -5.53, "r²SCAN+rVV10 with spin–orbit coupling": -5.48}, "static_screening_length_in_r²SCAN+rVV10_Å": 49.5, "carriers_trapped_by_the_perfect_sheet": {"about": "In the same cells and methods, the sheet with no defect was searched for a pair of holes or of electrons that traps itself, from joined atoms and broken bonds, and in HSE06 for a single carrier, from a few distortions. A positive depth means that they are lower trapped than in the band, and a negative one that the state is metastable. No barrier to trapping was calculated, and none of this was checked against a measurement.", "states": [{"carriers": "an electron", "structure_in_HSE06": "No bond is made or broken. The largest moment is 0.53 μB, on Mo.", "transition": "(0/-1)", "below_the_conduction_band_eV": {"HSE06": -0.29, "screened hybrid": -0.07}}]}, "formation_energy_eV_per_formula_unit": {"HSE06": -2.31, "r²SCAN+rVV10": -2.05, "rev-vdW-DF2": -1.85}}, "formation_energy_when_neutral_eV": {"from graphite, F₂ gas and solid Se (P3_121)": {"HSE06": 0.65, "r²SCAN+rVV10": 0.35, "rev-vdW-DF2": 0.27}, "on the two limits": "They are lower bounds, since a guest's own compounds with the host's elements may form first, which can raise them by several eV.", "Mo-rich, with C from graphite and F from F₂ gas": {"HSE06": -0.51, "r²SCAN+rVV10": -0.68, "rev-vdW-DF2": -0.65}, "Se-rich, with C from graphite and F from F₂ gas": {"HSE06": 0.65, "r²SCAN+rVV10": 0.35, "rev-vdW-DF2": 0.27}}, "charge_with_the_Fermi_level_at_mid_gap": {"HSE06": "-1", "screened hybrid": "-1", "r²SCAN+rVV10": "-1", "rev-vdW-DF2": "-1"}, "charges_stable_within_the_gap": {"HSE06": [0, -1], "screened hybrid": [1, 0, -1]}, "charge_transition_levels": [{"transition": "(+1/0)", "caution": "Some of these results are doubtful; see the notes after them.", "from_the_vacuum_eV": {"HSE06": -5.94, "screened hybrid": -5.92, "r²SCAN+rVV10": -5.84, "rev-vdW-DF2": -5.79, "r²SCAN+rVV10 with spin–orbit coupling": -5.77}, "above_the_valence_band_eV": {"HSE06": -0.22, "screened hybrid": 0.06, "r²SCAN+rVV10": -0.26, "rev-vdW-DF2": -0.25, "r²SCAN+rVV10 with spin–orbit coupling": -0.29}, "below_the_conduction_band_eV": {"HSE06": 2.2, "screened hybrid": 2.37, "r²SCAN+rVV10": 1.83, "rev-vdW-DF2": 1.75, "r²SCAN+rVV10 with spin–orbit coupling": 1.76}, "notes_on_the_results": {"caution": ["The defect overlaps its images, so this value depends on the cell's size. In r²SCAN+rVV10 it moves by -0.13 eV from Γ to the zone's boundary."]}}, {"transition": "(0/-1)", "from_the_vacuum_eV": {"HSE06": -5.14, "screened hybrid": -5.12, "r²SCAN+rVV10": -5.11, "rev-vdW-DF2": -5.09, "r²SCAN+rVV10 with spin–orbit coupling": -5.08}, "above_the_valence_band_eV": {"HSE06": 0.58, "screened hybrid": 0.86, "r²SCAN+rVV10": 0.47, "rev-vdW-DF2": 0.44, "r²SCAN+rVV10 with spin–orbit coupling": 0.4}, "below_the_conduction_band_eV": {"HSE06": 1.4, "screened hybrid": 1.58, "r²SCAN+rVV10": 1.1, "rev-vdW-DF2": 1.05, "r²SCAN+rVV10 with spin–orbit coupling": 1.07}}], "agreement_of_the_methods": "HSE06, r²SCAN+rVV10 and rev-vdW-DF2 agree on the sign of the formation energy from the elements, and span 0.38 eV, or 58% of the largest. HSE06, screened hybrid, r²SCAN+rVV10 and rev-vdW-DF2 agree on its charge at mid-gap. From the vacuum, the 4 functionals' (+1/0) levels span 0.15 eV, or 8% of HSE06's gap. From the vacuum, the 4 functionals' (0/-1) levels span 0.05 eV, or 3% of HSE06's gap.", "states": [{"charge": 1, "method": "HSE06", "net_spin_μB": 0, "structure": "One C lies 0.59 Å inwards and 0.11 Å sideways from a site of Se, with 1 F at 1.34 Å and 3 Mo at 2.05 and 2.20 (×2) Å. One F lies 0.75 Å outwards and 0.08 Å sideways from a site of Se, with 1 C at 1.34 Å.", "Bader_charges_e": ["C -0.17", "F -0.69"], "one_electron_levels_in_the_gap_eV": {"HSE06": ["0.34: empty, 64% on Mo, 27% on Se, 7% on C"], "r²SCAN+rVV10 with spin–orbit coupling": ["0.07 (×2): empty"]}, "charge_correction_eV": 0.68, "nearest_atoms": ["C 0.00 -0.01 1.00", "F 0.00 0.01 2.34", "Mo 0.00 -1.75 -0.10", "Mo 1.54 1.10 -0.10", "Mo -1.55 1.09 -0.10", "Se 0.00 0.11 -1.82", "Se 1.60 -2.70 1.61", "Se -1.61 -2.70 1.61", "Se 3.18 0.11 1.58", "Se -3.19 0.11 1.58", "Se -1.60 2.89 1.62", "Se 1.60 2.89 1.62", "Mo 3.27 -1.82 -0.04", "Mo -3.28 -1.82 -0.04"]}, {"charge": 0, "method": "HSE06", "net_spin_μB": 1, "structure": "One C lies 0.59 Å inwards and 0.08 Å sideways from a site of Se, with 1 F at 1.35 Å and 3 Mo at 2.09, 2.12 and 2.22 Å. One F lies 0.76 Å outwards and 0.05 Å sideways from a site of Se, with 1 C at 1.35 Å.", "largest_moments_μB": ["Mo 0.40", "Mo 0.13", "Mo 0.11", "C 0.07"], "Bader_charges_e": ["C -0.18", "F -0.70"], "one_electron_levels_in_the_gap_eV": {"HSE06": ["0.54: down, empty, 63% on Mo, 25% on Se, 9% on C"], "r²SCAN+rVV10 with spin–orbit coupling": ["0.15: empty"]}, "nearest_atoms": ["C 0.01 -0.01 0.99", "F -0.01 0.01 2.34", "Mo -0.07 -1.78 -0.11", "Mo 1.52 1.00 -0.11", "Mo -1.63 0.98 -0.12", "Se -0.05 0.05 -1.83", "Se 1.55 -2.73 1.59", "Se 3.15 0.06 1.58", "Se -3.24 0.05 1.58", "Se -1.64 2.82 1.59", "Se 1.56 2.83 1.60", "Se -1.65 -2.74 1.60", "Mo 3.24 -1.85 -0.04"]}, {"charge": -1, "method": "HSE06", "net_spin_μB": 0, "structure": "One C lies 0.60 Å inwards from a site of Se, with 1 F at 1.36 Å and 3 Mo at 2.13 Å. One F lies 0.77 Å outwards from a site of Se, with 1 C at 1.36 Å.", "Bader_charges_e": ["C -0.22", "F -0.71"], "one_electron_levels_in_the_gap_eV": {"HSE06": [], "r²SCAN+rVV10 with spin–orbit coupling": []}, "charge_correction_eV": 0.74, "nearest_atoms": ["C 0.00 0.00 0.97", "F 0.00 0.00 2.34", "Mo 0.00 -1.82 -0.13", "Mo -1.57 0.91 -0.13", "Mo 1.58 0.91 -0.13", "Se 0.00 0.00 -1.87", "Se -1.60 2.76 1.58", "Se 1.59 -2.76 1.57", "Se 3.19 0.00 1.57", "Se 1.60 2.76 1.58", "Se -3.19 0.00 1.58", "Se -1.59 -2.76 1.58"]}], "lowest_neutral_shapes_of_the_search": [{"method": "r²SCAN+rVV10, roughly, in the small cell", "above_the_lowest_eV": 0.0, "net_spin_μB": 1, "structure": "One C lies 0.60 Å inwards and 0.06 Å sideways from a site of Se, with 1 F at 1.36 Å and 3 Mo at 2.09, 2.16 and 2.19 Å. One F lies 0.76 Å outwards from a site of Se, with 1 C at 1.36 Å."}, {"method": "r²SCAN+rVV10, roughly, in the small cell", "above_the_lowest_eV": 1.98, "net_spin_μB": 1, "structure": "One C lies 0.09 Å from the sheet's middle plane, in a hollow, with 3 Mo at 2.01, 2.07 and 2.10 Å and 1 Se at 2.31 Å. One F lies 0.33 Å inwards and 0.45 Å sideways from a site of Se, with 2 Mo at 2.09 and 2.20 Å. From it, that site's other neighbours are 1 Mo at 2.90 Å."}], "run_times": ["r²SCAN+rVV10 single point in our DFT code (48 atoms): 16 s on 4 vCPUs (AMD EPYC).", "r²SCAN+rVV10 rough relaxations of the search, up to eight in turn, in our DFT code, 14 runs (49 atoms): 113 to 2,745 s each on 4 vCPUs (AMD EPYC 9755).", "relaxations with a learned potential, and not DFT (49 atoms): 3 s on one shared H100.", "r²SCAN+rVV10 single point in our DFT code, 5 runs (108 to 109 atoms): 47 to 218 s each on 16 vCPUs (AMD EPYC, AMD EPYC 9755, Intel Xeon 6975P-C).", "r²SCAN+rVV10 relaxation in our DFT code, 9 runs (109 atoms): 133 to 472 s each on 16 vCPUs (AMD EPYC 9755).", "HSE06 single point in our DFT code (108 atoms): 20 s on one H200.", "HSE06 relaxation in our DFT code, 3 runs (109 atoms): 17 to 28 s each on one H100.", "HSE06 search for a lower electronic state in our DFT code, 3 runs (109 atoms): 67 to 99 s each on one H100.", "r²SCAN+rVV10 search for a lower electronic state in our DFT code, 3 runs (109 atoms): 657 to 1,525 s each on 16 vCPUs (AMD EPYC 9755).", "screened hybrid single point in our DFT code (108 atoms): 43 s on one H200.", "screened hybrid single point with a search for a lower electronic state in our DFT code, 3 runs (109 atoms): 55 to 164 s each on one H100.", "rev-vdW-DF2 single point in our DFT code (108 atoms): 37 s on 16 vCPUs (AMD EPYC).", "rev-vdW-DF2 relaxation with a search for a lower electronic state in our DFT code, 3 runs (109 atoms): 175 to 496 s each on 16 vCPUs (AMD EPYC 9755).", "r²SCAN+rVV10 spin–orbit single point in our DFT code (108 atoms): 20 s on one H200.", "r²SCAN+rVV10 spin–orbit single point with a search for a lower electronic state in our DFT code, 3 runs (109 atoms): 24 to 56 s each on one H100."]}